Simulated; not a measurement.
{"film": "amorphous In–Ga–Zn oxide (In:Ga:Zn = 1:2:1)", "defect": "one added O", "series": "Added O atoms in amorphous In–Ga–Zn oxide (In:Ga:Zn = 1:2:1), from site to site", "method": "Plane-wave PAW DFT in our DFT code, at the one k-point (¼, ¼, ¼) and at the film's own fixed lattice. r²SCAN found the structures, with the middle of a smooth cutoff at 330 eV in the searches and then at 540 eV. HSE06, DD-PBE0 and HISS are single points at those structures, at 510 eV. DD-PBE0 has 1/ε∞ = 0.287 of exact exchange, by the film's calculated ε∞, and HISS is a double range-separated hybrid. An even number of electrons was relaxed without spin, and then tested for a lower magnetic state in r²SCAN, but in the hybrids only at a peroxide's saddles with a narrow gap. \"HSE06, relaxed\" is no single point, but has each structure converged again in HSE06. At each charge DFT relaxed starting structures about the site. Where a first round of those gave a form of the wanted sort, with an even number of electrons, a learned potential proposed more. The lowest form of that sort was taken, which needn't be the lowest in the cell. Where hops were searched, it then settled, step by step, into any lower minimum that it reaches with its charge kept, either over less than 0.2 eV or, if that minimum is no hop away, by a way no higher than its lowest hop. The film wasn't annealed about it. At −2 the added O is an oxide ion like the rest, and is taken to be the one that is left over when all O are matched to the perfect film's sites by the least movement. At 0 two O are bonded, as a peroxide. The first starts lay within about 3.5 Å of the chosen O, and were followed wherever they relaxed to. The charge −1, which has one hole within 4.2 Å of the added O, was searched from their forms. A single hole counts as trapped if two atoms have at least 0.45 of its spin in r²SCAN, by Hirshfeld's moments. r²SCAN tends to spread a hole, and to distort the film too little about it. It may find none where a hybrid would, and the hybrids' single points may bind one too weakly. That, or a missed form, would make the correlation energy U too low. So a hole was also relaxed in HSE06 directly, with the metals pushed back from one O near the defect, and the spin set there. It began from r²SCAN's lowest minimum, or from the form with no hole, and r²SCAN's starts may include its result. In \"HSE06, relaxed\", levels and comparisons between sites take the lower of the two forms, unless that hole went over 4.2 Å away. Where it's over 0.1 eV the lower, those comparisons leave out the other methods' values that involve this charge, as a film's means always do. They leave out those values in every method where HSE06's hole didn't stay at the defect, and r²SCAN's lies over 0.2 eV above one that spread or went elsewhere. A formation energy has the Fermi level at the same method's conduction edge, counts O from ½O₂ at rest, and has Kumagai and Oba's correction for a charge's images. A level (q/q′) is the Fermi level at which those charges' lowest forms tie. Unless they say otherwise, levels are counted from the same method's conduction edge in the perfect cell, with its atoms at rest, so a positive one is in the band. The valence edge is that cell's highest filled level, and a level under it means that the holes would rather be in the band. Two charges' forms may lie at different places, and what is calculated from both then includes the energy of that move. The edges are from a 2×2×2 mesh through Γ. Electrons that spread over more than a quarter of the atoms are the band's, and give no value. Atoms' charges and spins, lengths and harmonic wavenumbers are r²SCAN's, the last with all but the defect's own atoms held. A free energy adds the ideal gases, those atoms' modes and an O₂'s spin states, less the chosen O's three modes for each O of the film that those atoms include or replace, and no other change in the film's vibrations or edges. To see whether the glass itself had relaxed, each of r²SCAN's forms was undone and relaxed, which can miss a gain. A form one hop away wasn't, and may include one. It's the end of a hop that was recorded, and others may end lower. In, Ga and Zn count as bonded to O, F or N within 2.65, 2.35 and 2.5 Å, and to Cl within 0.35 more. Two anions are bonded within 2.1 Å, or 2.3 with Cl. A metal's count of O leaves out an added O₂. Its bond to O is broken or made if it passes that length by 0.15 Å on both sides. Coordinates are in Å from the middle of the defect's anions, or from the O that has most of a lone hole, as are a form's distances to the chosen site and to other forms. The film's change leaves out any atom that is added or taken out, with its bonds.", "film's_making": "The film is modelled by 8 cubic, periodic and stoichiometric cells of 171 atoms, with no surface and no hydrogen of their own. A learned potential cooled each from a melt, at 10 K/ps from 1,900 to 700 K, at no pressure. r²SCAN relaxed the cells to zero pressure, though a cube keeps a shear stress of about 1 GPa, and aged them: it put a vacancy (neutral, and +2) or a proton at each O, or a hydride beside each metal atom, relaxed, undid that and relaxed again, and kept any form that was over 0.04 eV lower with no O–O or metal–metal bond. A wider search can still find lower ones. A sputtered or ALD film isn't made so, and its structure may differ.", "known_errors": "At 30 sites of ten such defects in three compositions, r²SCAN's search was repeated with up to twice the starts and other random shakes. Of their 55 forms, 51 kept their energy within 0.05 eV. The other four differed by 0.3 to 0.5 eV (20 to 35% of r²SCAN's mean gap), two each way, so a search can miss a lower form. In cells four times as large, relaxed again in r²SCAN at the lower cutoff and with no new search, 55 formation energies moved by 0.13 eV, and 39 levels by 0.12 (root mean squares; both about 9% of that gap). Those of charged added O, of two holes and of two trapped electrons moved by up to 0.5. At the same structures, 16 r²SCAN levels differed in VASP by 0.04 eV, and 47 formation energies by 0.08 (root mean squares; 3 and 6% of that gap). From each method's conduction edge, 27 two-electron levels of added O, and of N, F or Cl in an O's place, lay on average 0.60 eV higher in r²SCAN than in the RPA with G₀W₀'s edge, and 0.42 higher in HSE06 (20 and 14% of G₀W₀'s gap). DD-PBE0's and HISS's differed from the RPA's by 2 and 4% of it (root mean squares).", "lab_check": "No energy or level of this defect in an amorphous film was compared with a measurement, so those and their trends with composition are unchecked. We found no sound measured energy of a peroxide of In, Ga or Zn. In crystals, the enthalpies of making Li₂O₂, SrO₂ and BaO₂ from their metals' oxides and O₂ were compared with measured ones, at 298 K and with r²SCAN's harmonic modes. HSE06's were too high by 0.29 eV for each added O (a root mean square; 49% of their size), which misses our bar of 0.2 eV, DD-PBE0's by 49%, HISS's by 41% and r²SCAN's by 27%. HSE06's changes between metals were off by 17% of the measured changes, within our bar of 50%. HSE06's gap of amorphous InGaZnO₄ is 21% under measured ones, and DD-PBE0's and HISS's are 8 to 9% over.", "cell": {"atoms": "In18 Ga36 Zn18 O99", "side_Å": 12.81, "film's_density_g/cm³": 5.66}, "site": "cell 7, site 159, an O that was chosen at random, apart from its cell's others", "cell's_gap_eV": {"r²SCAN": 1.63, "HSE06": 2.77, "DD-PBE0": 3.84, "HISS": 3.74, "HSE06, relaxed": 2.82}, "calculated_static_permittivity_in_the_correction": 12.2, "charges": [{"charge": "0", "starting_structures": "51", "it_is": "a peroxide ion", "bonds": ["O–O at 1.467 Å"], "its_anions": [{"atom": "O", "its_metals_(and_how_many_O_each_has)": "Ga at 1.91 Å (5 O), Zn at 1.94 Å (4 O)", "Bader_charge_e": -0.73}, {"atom": "O", "its_metals_(and_how_many_O_each_has)": "Ga at 1.87 Å (4 O)", "Bader_charge_e": -0.66}], "from_the_chosen_site_Å": 3.06, "film's_change": {"furthest_move": "O by 0.74 Å", "move_over_0.5_Å": "1 O", "bonds_broken": "1 Ga–O"}, "atoms_within_3.5_Å_xyz": "O 0.62 0.36 0.16; O -0.62 -0.36 -0.16; Zn 0.27 1.03 1.95; Ga -1.96 0.80 -0.74; Ga 1.59 0.98 -1.36; O -0.09 -0.73 2.63; O 0.71 -0.15 -2.70; O -1.35 2.49 -0.25; O -1.73 -1.90 -1.90; Ga 1.20 -1.98 2.28; O 2.65 1.89 -0.06; Ga -1.02 -0.61 -3.04; O 0.84 2.50 -2.07; Ga -1.72 -1.59 2.47; O -2.13 0.81 -2.59; O -2.45 -2.26 0.92", "its_own_atoms'_wavenumbers_cm⁻¹": [907, 607, 516, 320, 248, 231], "formation_energy_eV": {"r²SCAN": 0.84, "HSE06": 0.97, "DD-PBE0": 0.95, "HISS": 0.85, "HSE06, relaxed": 0.96}, "to_add_for_a_free_energy_eV": {"against": "0.2 bar of O₂"}}, {"charge": "−1", "starting_structures": "18, of which 9 spread the hole over many atoms", "its_anions": [{"atom": "O", "its_metals_(and_how_many_O_each_has)": "Ga at 1.83 Å (4 O), Ga at 1.92 Å (6 O), Zn at 2.08 Å (4 O)", "Bader_charge_e": -1.29}], "atoms_with_at_least_0.1_of_the_hole's_spin": [{"atom": "O", "its_metals_(and_how_many_O_each_has)": "Ga at 1.92 Å (6 O), Zn at 1.94 Å (4 O), In at 2.32 Å (6 O)", "Bader_charge_e": -0.97, "spin": 0.54, "is_the_defect's_own_atom": false}, {"atom": "O", "its_metals_(and_how_many_O_each_has)": "Ga at 1.92 Å (5 O), Zn at 1.94 Å (4 O), Ga at 2.11 Å (6 O), Ga at 2.24 Å (6 O)", "Bader_charge_e": -1.21, "spin": 0.19, "from_the_first_Å": 2.48, "is_the_defect's_own_atom": false}], "from_the_chosen_site_Å": 5.45, "film's_change": {"furthest_move": "Ga by 0.90 Å", "move_over_0.5_Å": "3 Ga, 9 O, 4 Zn and 1 In", "bonds_broken": "1 In–O, 6 Ga–O and 5 Zn–O", "bonds_made": "4 Ga–O and 3 Zn–O"}, "atoms_within_3.5_Å_xyz": "O 0.00 0.00 0.00; Ga 0.67 1.60 0.58; Ga 0.87 -1.66 -0.39; Zn -1.69 0.17 1.19; O -0.43 -0.28 2.62; O -0.54 -1.93 -1.94; O -0.30 -2.68 0.73; O 0.04 2.67 -0.83; O 2.49 1.42 0.48; O -2.67 -1.33 0.46; O 2.26 -1.28 -1.61; Ga -1.04 -0.40 -2.89; O -2.21 0.83 -2.15; O 0.56 0.50 -3.16; O 0.15 2.62 2.03; O 2.42 -2.12 0.83; Zn 0.06 -2.17 2.56; Ga -1.48 2.47 -1.81; Zn 3.33 -0.31 0.70", "formation_energy_eV": {"r²SCAN": -0.24, "HSE06": 0.08, "DD-PBE0": -0.37, "HISS": -0.39, "HSE06, relaxed": -0.04}, "of_which_the_images'_correction_in_r²SCAN_eV": 0.08, "the_hole_as_it_relaxed_in_HSE06_directly,_with_that_method's_lengths_and_spins": {"its_anions": [{"atom": "O", "its_metals_(and_how_many_O_each_has)": "Ga at 1.82 Å (4 O), Ga at 1.90 Å (6 O), Zn at 2.06 Å (4 O)"}], "atoms_with_at_least_0.1_of_the_hole's_spin": [{"atom": "O", "its_metals_(and_how_many_O_each_has)": "Ga at 1.94 Å (6 O), Zn at 2.00 Å (4 O), In at 2.37 Å (6 O)", "spin": 0.73, "is_the_defect's_own_atom": false}, {"atom": "O", "its_metals_(and_how_many_O_each_has)": "Ga at 1.91 Å (5 O), Zn at 1.93 Å (4 O), Ga at 2.10 Å (6 O), Ga at 2.22 Å (6 O)", "spin": 0.15, "from_the_first_Å": 2.43, "is_the_defect's_own_atom": false}], "from_the_chosen_site_Å": 5.43, "from_the_other_charges'_forms_Å": {"0": 5.8, "−2": 1.1}, "film's_change": {"furthest_move": "O by 0.95 Å", "move_over_0.5_Å": "12 O, 4 Zn, 4 Ga and 1 In", "bonds_broken": "2 In–O, 6 Ga–O and 4 Zn–O", "bonds_made": "4 Ga–O and 4 Zn–O"}, "formation_energy_eV": {"HSE06, relaxed": -0.04}}}, {"charge": "−2", "starting_structures": "39", "it_is": "an oxide ion", "its_anions": [{"atom": "O", "its_metals_(and_how_many_O_each_has)": "Ga at 1.85 Å (4 O), Ga at 1.93 Å (5 O), Zn at 1.94 Å (4 O)", "Bader_charge_e": -1.31}], "from_the_chosen_site_Å": 5.8, "film's_change": {"furthest_move": "In by 1.24 Å", "move_over_0.5_Å": "3 In, 11 O, 2 Zn and 1 Ga", "bonds_broken": "1 In–O, 6 Ga–O and 4 Zn–O", "bonds_made": "1 In–O, 4 Ga–O and 2 Zn–O"}, "atoms_within_3.5_Å_xyz": "O 0.00 0.00 0.00; Ga 1.24 1.11 0.80; Ga -0.69 1.36 -1.18; Zn -1.16 -0.58 1.45; O 0.82 2.31 -0.57; O -1.59 0.04 -2.15; O -2.11 1.20 1.69; Ga -0.40 -1.27 -2.65; O 0.15 -1.06 2.81; O 0.69 1.83 2.39; O -2.18 -2.07 0.72; O 2.98 0.50 0.82; O 1.23 -0.38 -2.87; O 0.18 -2.79 -1.73; O -2.02 2.66 -0.89; O 0.29 -3.35 0.94", "its_own_atoms'_wavenumbers_cm⁻¹": [622, 526, 351], "highest_filled_Kohn–Sham_level,_where_it's_over_the_valence_edge_and_lies_at_the_defect,_from_the_conduction_edge_eV": {"r²SCAN": -0.98, "HSE06": -2.13, "DD-PBE0": -3.2, "HISS": -3.08, "HSE06, relaxed": -2.2}, "formation_energy_eV": {"r²SCAN": -1.16, "HSE06": -1.42, "DD-PBE0": -2.38, "HISS": -2.44, "HSE06, relaxed": -1.49}, "of_which_the_images'_correction_in_r²SCAN_eV": 0.41, "to_add_for_a_free_energy_eV": {"against": "0.2 bar of O₂"}}], "between_the_charges'_forms_in_r²SCAN_Å": {"0 and −1": 5.8, "0 and −2": 5.5, "−1 and −2": 1.1}, "levels_from_the_conduction_edge_eV": {"(0/−2)": {"r²SCAN": -1.0, "HSE06": -1.2, "DD-PBE0": -1.66, "HISS": -1.64, "HSE06, relaxed": -1.23}, "(0/−1)": {"r²SCAN": -1.08, "HSE06": -0.89, "DD-PBE0": -1.31, "HISS": -1.24, "HSE06, relaxed": -1.0}, "(−1/−2)": {"r²SCAN": -0.92, "HSE06": -1.5, "DD-PBE0": -2.01, "HISS": -2.05, "HSE06, relaxed": -1.45}}, "those_levels_over_the_valence_edge_eV": {"(0/−2)": {"r²SCAN": 0.63, "HSE06": 1.57, "DD-PBE0": 2.18, "HISS": 2.1, "HSE06, relaxed": 1.59}, "(0/−1)": {"r²SCAN": 0.54, "HSE06": 1.88, "DD-PBE0": 2.53, "HISS": 2.5, "HSE06, relaxed": 1.82}, "(−1/−2)": {"r²SCAN": 0.71, "HSE06": 1.27, "DD-PBE0": 1.83, "HISS": 1.69, "HSE06, relaxed": 1.37}}, "correlation_energy_U,_the_second_electron's_level_less_the_first's_eV": {"r²SCAN": 0.16, "HSE06": -0.61, "DD-PBE0": -0.69, "HISS": -0.82, "HSE06, relaxed": -0.44}, "stablest_of_these_charges_at_the_conduction_edge,_before_any_hop": {"r²SCAN": "−2", "HSE06": "−2", "DD-PBE0": "−2", "HISS": "−2", "HSE06, relaxed": "−2"}, "those_methods_agree_on_it": true, "notes": ["At charge −2, this is the form into which it settled while its hops were searched, 0.07 eV under the first search's lowest in r²SCAN.", "At charge −2, the film doesn't go back once the defect is undone, but in r²SCAN stays 0.55 eV over where it began."], "note_on_the_runs": "A run of rough relaxations has up to four, with the time of all and the steps of the longest.", "run_times": ["rough r²SCAN relaxations of a search, in our DFT code, 50 runs (171 to 172 atoms): 158 to 3,360 s each on 4 vCPUs (AMD EPYC, AMD EPYC 9755, Intel Xeon).", "relaxations with a learned potential, and not DFT, 2 runs (172 atoms): 5 to 11 s each on one shared H100.", "r²SCAN relaxation and single point, in our DFT code, 6 runs (171 to 172 atoms): 157 to 807 s each on 8 vCPUs (AMD EPYC, AMD EPYC 9755, Intel Xeon).", "single points in HSE06, DD-PBE0, HISS, with the search for lower states, in our DFT code, 5 runs (172 atoms): 39 to 110 s each on one H100.", "HSE06 relaxation and single point, in our DFT code, 7 runs (172 atoms): 22 to 68 s each on one H100.", "r²SCAN force constants by finite differences, in our DFT code, 4 runs (171 to 172 atoms): 185 to 1,392 s each on 8 vCPUs (AMD EPYC, AMD EPYC 9755, Intel Xeon).", "the molecule O₂ in each method, in our DFT code (2 atoms): 88 s on one H200.", "rough r²SCAN relaxations of a search, in our DFT code (171 atoms): 40 s on 8 vCPUs (AMD EPYC).", "r²SCAN relaxation and single point, in our DFT code (171 atoms): 12 s on one H200.", "single points in HSE06, DD-PBE0, HISS, with the search for lower states, in our DFT code (171 atoms): 53 s on one H200.", "HSE06 relaxation and single point, in our DFT code (171 atoms): 22 s on one H200.", "single points in r²SCAN, HSE06, DD-PBE0, HISS, with the search for lower states, in our DFT code (171 atoms): 122 s on one H200.", "single points in HSE06, with the search for lower states, in our DFT code (171 atoms): 40 s on one H200."]}